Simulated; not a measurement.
{"formula": "TaS2", "space_group": "P6_3/mmc", "property": "electron–phonon coupling and superconductivity", "method": {"name": "An attempt at harmonic phonons and their coupling to the electrons by linear response in r²SCAN, without spin–orbit coupling", "program": "dft", "known_error": "In our tests, several metals that have been made had an imaginary phonon in PBEsol, and of the 48 that didn't, three had one in r²SCAN."}, "notes": ["The run wasn't on the structure given, but on the one to which it relaxes again in r²SCAN without dispersion forces or moments.", "The remaining notes are on the crystal's structure and ground state.", "r²SCAN+rVV10 can give a metal moments that are too large, or that the real one lacks, and can choose the wrong order."], "caution": "The crystal's structure or ground state is in some doubt; see the notes after the results.", "structure": {"cell": {"a": 3.344, "c": 23.96}, "sites": [["Ta", "2a", 0, 0, 0], ["Ta", "2b", 0, 0, 0.25], ["S", "4f", "1/3", "2/3", 0.0637], ["S", "4f", "1/3", "2/3", 0.6854]], "relaxed_in": "r²SCAN+rVV10", "starting_structure": "a calculated one from the Materials Cloud three-dimensional crystals database, as copied in the data set Massive Atomic Diversity"}, "values": {"electron_phonon_coupling_lambda": null, "superconducting_temperature_K": null}, "ground_state": {"method": "r²SCAN+rVV10", "program": "dft", "energy_above_hull_meV_per_atom": 0, "magnetic_order": "antiferromagnetic", "kind_of_order_is_decided_in_this_method": false}, "notes_on_the_results": {"notes": ["No value is given. The ground state has moments, which a run in PBEsol didn't keep, and this calculation is of the crystal without them.", "In r²SCAN it has an imaginary harmonic phonon, of 9.5i meV at q = (0.25, 0, 0) in the reciprocal axes of the cell that is given. The crystal may distort, or be held by its atoms' own motion, or the functional may be wrong. Over the two modes of that frequency, Ta has 70% of the atoms' mean square displacement and S 30%. That displacement is 72% in the plane of a and b and 28% along c. Of the mean square motion between Ta and its nearest neighbours (S), 12% is along the bonds and the rest across them. The run stops at the first phonon past about 2.5i meV, so any that it hadn't reached may be more strongly imaginary.", "The remaining notes are on the crystal's structure and ground state.", "The magnetic order is undecided, since the states that were compared may fill their orbitals differently."]}, "run_times": {"this_property": ["r²SCAN single point (12 atoms, 49 k-points): 5 s on 4 vCPUs (AMD EPYC).", "r²SCAN relaxation, 2 runs (12 atoms): 9 s (242 k-points, 6 steps) and 13 s (450 k-points, 5 steps) on 16 vCPUs (AMD EPYC).", "r²SCAN DFPT electron–phonon coupling with its ground state, Boltzmann resistivity and Eliashberg equations, stopped early after an imaginary phonon (12 atoms, 128 k-points, 16-point q-mesh): 8.0 min on 60 vCPUs (Intel Xeon).", "Together these used 8.1 vCPU-hours."]}}